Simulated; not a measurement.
{"material": "amorphous Ge₂₂In₁₃Se₆₅", "nominal_atomic_percent": {"Ge": 22.0, "In": 13.0, "Se": 65.0}, "how_its_cells_were_made": "A learned potential (a NEP) cooled 6 melts of about 100 atoms (starting temperature 1200 K) at 0.7 K/ps, under 0.3 GPa, and another, PET-MAD, annealed them. VASP, in r²SCAN+rVV10 without spin, then relaxed each glass's atoms and volume at 0 K. The melts were cooled under a load, which was chosen to bring six trial glasses near their measured densities. So fast a quench leaves more disorder than a real glass has, and the composition may really crystallise or unmix.", "cell": "Number 1 of 6. One cell's values scatter about the glass's.", "atoms_in_the_cell": {"Ge": 23, "In": 14, "Se": 68}, "structure": {"method": "A learned potential's quench, last relaxed in r²SCAN+rVV10 by our DFT code.", "cubic_cell_side_angstrom": 14.859, "positions_angstrom": {"Ge": [[12.96, 9.1, 9.07], [13.8, 14.71, 3.24], [8.2, 8.15, 7.69], [3.24, 8.58, 14.51], [13.05, 1.3, 8.86], [6.94, 6.47, 0.35], [10.36, 2.18, 7.56], [7.28, 2.82, 5.59], [12.58, 3.31, 2.43], [14.68, 9.31, 3.02], [5.35, 10.18, 7.62], [0.7, 11.74, 9.81], [8.99, 12.71, 3.02], [8.39, 12.98, 13.27], [8.21, 10.91, 5.42], [1.19, 12.26, 3.94], [5.86, 0.6, 11.89], [9.91, 7.65, 10.36], [4.25, 3.5, 10.06], [1.14, 3.31, 8.16], [4.32, 7.44, 2.39], [6.65, 0.61, 3.64], [2.71, 8.74, 5.6]], "In": [[13.89, 2.96, 14.15], [6.74, 10.09, 14.17], [9.51, 1.1, 11.74], [10.28, 4.88, 14.3], [5.29, 0.43, 0.31], [12.63, 11.64, 1.26], [12.59, 7.03, 2.0], [14.67, 10.22, 12.75], [7.54, 4.31, 8.96], [2.73, 1.9, 13.08], [1.5, 1.71, 1.42], [0.1, 6.56, 7.07], [12.13, 3.53, 11.08], [10.23, 8.94, 13.89]], "Se": [[11.99, 11.29, 9.16], [11.97, 6.9, 14.34], [5.9, 7.94, 8.24], [6.7, 12.7, 0.02], [14.81, 3.91, 1.62], [3.45, 3.62, 7.81], [12.21, 7.68, 10.84], [3.72, 2.68, 0.56], [0.99, 8.28, 13.9], [10.14, 12.24, 5.08], [3.51, 6.35, 0.43], [11.52, 2.6, 0.35], [0.14, 2.89, 6.09], [9.7, 3.8, 11.9], [2.59, 12.37, 8.49], [0.13, 5.14, 9.23], [1.27, 0.29, 3.47], [4.69, 9.3, 12.8], [10.11, 14.46, 13.8], [8.6, 8.55, 5.41], [12.97, 14.24, 1.13], [11.46, 5.14, 3.34], [2.29, 7.89, 7.71], [6.44, 6.64, 2.78], [12.25, 0.83, 11.07], [2.42, 3.81, 11.48], [7.22, 11.64, 7.46], [13.97, 4.68, 12.34], [0.81, 12.5, 12.01], [0.5, 0.81, 13.96], [0.28, 7.12, 2.47], [6.77, 0.53, 6.02], [8.69, 10.8, 12.4], [0.29, 9.36, 10.12], [12.31, 9.49, 3.07], [0.53, 1.15, 9.1], [10.0, 11.79, 1.13], [4.32, 10.48, 5.51], [8.35, 8.7, 0.85], [8.54, 1.84, 9.03], [4.21, 11.02, 9.54], [13.86, 12.43, 8.3], [11.66, 0.18, 7.31], [12.46, 1.66, 4.09], [8.75, 7.23, 12.3], [4.82, 14.34, 2.67], [6.79, 1.97, 13.55], [8.71, 0.16, 2.56], [5.93, 4.97, 10.82], [3.93, 9.71, 1.67], [12.83, 8.11, 6.99], [7.53, 13.91, 11.15], [9.67, 3.19, 5.57], [0.61, 9.92, 5.19], [3.97, 14.41, 12.92], [13.75, 12.88, 4.72], [9.21, 9.63, 9.25], [5.08, 1.28, 9.78], [9.45, 6.16, 8.45], [6.46, 2.96, 3.39], [8.37, 4.59, 1.0], [6.97, 11.54, 3.52], [0.47, 11.16, 1.65], [12.21, 3.59, 8.39], [3.21, 6.82, 4.39], [12.26, 10.77, 13.58], [0.25, 4.99, 5.02], [6.34, 4.63, 6.7]]}}, "density": {"method": "The volume that VASP's r²SCAN+rVV10 gave after the learned potential's quench.", "known_error": "It was about 4% under the measured density in 32 chalcogenide glasses and films.", "g_per_cm3": 4.38}, "thermal_conductivity": {"method": "Calculated by the harmonic theory of Allen and Feldman, in r²SCAN+rVV10 without spin, by our plane-wave PAW DFT code. That relaxed the cell's atoms again at its volume, to 0.003 eV/Å, and found its force constants by perturbation theory, at 300 eV and Γ. They were interpolated to 4×4×4 wavevectors, with the long-ranged forces of the Born charges. A mode's diffusivity sums its couplings to the others by the heat flux, and we gave that sum's delta function a Gaussian's standard deviation of 0.4 meV, which is four spacings of the lower half of the modes. The modes have Bose–Einstein statistics, and the structure is frozen at every temperature. Anharmonicity, the long free paths of sound waves, any electrons' heat and a film's interfaces are left out.", "known_error": "It usually reads low, and it failed its check on changes. For about 35 chalcogenide glasses and films at room temperature, it gave a median of about 0.75 of the measured value, and 0.6 to 1.15 for eight in ten. Most bulk selenides read about 0.7, as did Ge₂Sb₂Te₅, the best-measured film, while one laboratory's films and two Te-rich glasses mostly read high. It followed the changes among bulk Ge–Ga–Se glasses, but among like tellurides it did worse than assuming none. Other temperatures are unchecked, and many such glasses soften or crystallise below 600 K.", "at_300_k_w_per_m_k": 0.143, "along_x_y_and_z_at_300_k_w_per_m_k": [0.167, 0.125, 0.136], "by_temperature_w_per_m_k": {"100 K": 0.127, "150 K": 0.136, "200 K": 0.14, "250 K": 0.142, "300 K": 0.143, "400 K": 0.144, "500 K": 0.145, "600 K": 0.145}}, "dielectric_response": {"method": "Perturbation theory in r²SCAN+rVV10 by our DFT code, on one shifted k-point, with the ions' part from the harmonic modes at Γ. One soft mode can dominate that part in a cell.", "known_error": "These weren't checked against measurements, and defect levels in a quenched cell's gap can inflate them. In 99 chalcogenide cells the electronic constant was a median 6% above that of a method in VASP, and the static one 9%.", "electronic_dielectric_constant": 6.19, "static_dielectric_constant": 10.4, "mean_born_charges_e": {"Ge": 2.39, "In": 2.75, "Se": -1.38}}, "run_times": ["r²SCAN+rVV10 relaxation, perturbation theory with a field and Allen–Feldman sums in our DFT code (105 atoms): 3,201 s on 16 vCPUs (AMD EPYC)."]}